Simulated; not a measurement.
{"formula": "BaAlB4O8(OH)·H2O", "space_group": "C2/c", "property": "Bader charges", "method": {"name": "r²SCAN, with Bader's analysis of the density", "program": "our DFT code", "known_error": "In our tests on over 100 crystals, our DFT code's and VASP's mean charges of an element differed by 0.01 e in the median, and by about 0.3 e at most, in perchlorates, where our DFT code's match a calculation with all the electrons."}, "notes": ["Sites are numbered by element in the order of the structure's list, and are given only where an element's atoms differ by 0.05 e or more.", "A Bader charge is not an oxidation state: in a salt it's usually smaller, and in an alloy it also counts how the atoms share the space.", "Our own script averages the atoms' charges, and gives any maximum of the density on a bond between two like atoms of a non-metal or metalloid to those atoms.", "The remaining notes are on the crystal's structure and ground state.", "The gap in r²SCAN is typically 20 to 30% too narrow, by our tests."], "values": {"mean_charges_e": {"Ba": 1.7, "Al": 2.59, "H": 0.63, "B": 2.42, "O": -1.59}, "charges_of_unlike_sites_e": {"O1": -1.64, "O2": -1.63, "O3": -1.65, "O4": -1.63, "O5": -1.63, "O6": -1.47, "O7": -1.26, "O8": -1.65, "O9": -1.68, "O10": -1.62}, "mean_basin_volumes_Å3": {"Ba": 24.0, "Al": 3.4, "H": 1.8, "B": 1.5, "O": 15.8}}, "structure": {"cell": {"a": 12.424, "b": 7.13, "c": 19.175, "beta": 107.82}, "sites": [["Ba", "8f", 0.2019, 0.1833, 0.1013], ["Al", "8f", 0.1487, 0.1869, 0.4428], ["H", "8f", 0.0396, 0.2075, 0.2015], ["H", "8f", 0.1003, 0.0767, 0.7949], ["H", "8f", 0.1531, 0.1859, 0.7419], ["B", "8f", 0.0052, 0.4943, 0.0776], ["B", "8f", 0.054, 0.1813, 0.9291], ["B", "8f", 0.1516, 0.2532, 0.602], ["B", "8f", 0.166, 0.2341, 0.2961], ["O", "8f", 0.0214, 0.3129, 0.4377], ["O", "8f", 0.0547, 0.1234, 0.5878], ["O", "8f", 0.0804, 0.3723, 0.9302], ["O", "8f", 0.1054, 0.1769, 0.3398], ["O", "8f", 0.1156, 0.45, 0.5981], ["O", "8f", 0.1217, 0.2321, 0.2205], ["O", "8f", 0.1295, 0.1975, 0.7862], ["O", "8f", 0.1437, 0.0645, 0.9508], ["O", "8f", 0.2122, 0.2157, 0.549], ["O", "8f", 0.2239, 0.2048, 0.6765]], "relaxed_in": "r²SCAN", "starting_structure": "a calculated one from the Materials Project"}, "ground_state": {"method": "r²SCAN", "program": "our DFT code", "energy_above_hull_meV_per_atom": 3, "magnetic_order": "none"}, "notes_on_the_results": {"notes": ["The basins leave out 2% of the cell, where the density is under 0.001 electrons per bohr³."]}, "run_times": {"this_property": ["Our DFT code, r²SCAN single point with Bader charges (76 atoms, 54 k-points): 56 s on 16 vCPUs (AMD EPYC)."]}}